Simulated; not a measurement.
{"formula": "ZnSe3O9", "space_group": "Cc", "property": "spin–orbit splittings at the band edges", "method": {"name": "r²SCAN with spin–orbit coupling", "program": "dft", "known_error": "In our tests on 11 semiconductors with no atom heavier than tellurium, r²SCAN's split-off energies were typically 5% under the measured ones (in Carrier and Wei, arXiv:cond-mat/0403409), while its gaps are usually too narrow, and its spin splittings have had only one test against measurement (Sakano et al., arXiv:1205.3005)."}, "notes": ["The bands, and so the gap, were made self-consistent with spin–orbit coupling, with no atom moved.", "Coordinates of k are in the reciprocal axes of the conventional cell.", "The remaining notes are on the crystal's structure and ground state.", "The gap in r²SCAN is typically 20 to 30% too narrow, by our tests."], "caution": "The crystal's structure or ground state is in some doubt; see the notes after the results.", "structure": {"cell": {"a": 11.8, "b": 7.427, "c": 11.169, "beta": 125.86}, "sites": [["Zn", "4a", 0, 0.131, 0], ["Se", "4a", 0.1112, 0.1431, 0.8035], ["Se", "4a", 0.2026, 0.5134, 0.192], ["Se", "4a", 0.3049, 0.1736, 0.5891], ["O", "4a", -0.0058, 0.2165, 0.8272], ["O", "4a", 0.0272, -0.0055, 0.6709], ["O", "4a", 0.0686, 0.3637, 0.656], ["O", "4a", 0.1666, 0.3058, 0.1427], ["O", "4a", 0.1628, 0.0482, 0.5028], ["O", "4a", 0.2377, 0.4025, 0.569], ["O", "4a", 0.3356, 0.5486, 0.3611], ["O", "4a", 0.414, 0.1352, 0.7611], ["O", "4a", 0.3571, 0.1894, 0.4832]], "relaxed_in": "r²SCAN", "starting_structure": "a calculated one from the Alexandria database"}, "values": {"r²SCAN_gap_without_the_coupling_eV": 3.64, "r²SCAN_gap_with_the_coupling_eV": 3.63, "valence_top_at": "near k = (0.92, 0.03, −0.25)", "conduction_bottom_at": "near k = (0, 0.11, 0)", "valence_spin_splitting_meV": 7, "conduction_spin_splitting_meV": 27, "conduction_spin_splitting_coefficient_α_eV_Å": 0.18}, "ground_state": {"method": "r²SCAN", "program": "dft", "energy_above_hull_meV_per_atom": 70, "magnetic_order": "none"}, "notes_on_the_results": {"notes": ["Without the coupling, neither edge is a threefold level that lies clear of the other bands, so no split-off energy is given.", "Spins at the valence edge: the band's two branches lie 7.2 meV apart. The edge lies 0.150 Å⁻¹ from the zone-boundary point k = (1, 0, −0.5), where time reversal makes them meet, and 14 meV higher than the band there. That is more than the splitting, so the edge has been moved by something else, and no linear coefficient describes it. Close to that point the band's branches part by 2αk, with α of 0.22 eV Å roughly along [0 0 1] and next to nothing across it, which doesn't count as the edge's.", "Spins at the conduction edge: the band's two branches lie 27 meV apart. The edge lies 0.094 Å⁻¹ from Γ, where time reversal makes them meet, and 7.2 meV lower than the band there. Near Γ they part by 2αk, with a linear coefficient α of 0.18 eV Å along [0 1 0] and next to nothing across it. The spins keep mostly to one axis, along [1 0 −2]. Their component along it makes up 94% of their squared length, with each direction of k weighted by its splitting squared. Rashba's pattern makes up 74% of the spins' squared length, with the same weights.", "The remaining notes are on the crystal's structure and ground state.", "The crystal's relaxation moved far from the starting structure."]}, "run_times": {"this_property": ["r²SCAN+SOC single point with band energies (26 atoms, 30 k-points, with a search for the band edges over many further k-points): 1.8 min on 16 vCPUs (AMD EPYC)."]}}